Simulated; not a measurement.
{"series": "Core levels after adsorption of pyridine on hexagonal La₂O₃(0001)", "what_changes": "how the surface is ended", "about": "These values are gathered from the members' own records, and the series may have further members that aren't given here. A pair of members is compared in the methods that have both. The methods disagree on it if two put it in opposite orders, each by more than any stated margin, and it's otherwise too close to tell if one is within that margin. Signs are counted likewise. A percentage is null where the mean size is within the margin. Agreement between methods doesn't show that they're right.", "quantities": [{"quantity": "N 1s binding energy from the clean face's vacuum level, in eV", "methods_and_checks": ["Plane-wave PAW DFT in VASP 6.6.1, as the difference of total energies with and without a core hole, corrected on a surface for the hole's periodic images. Each functional takes the same structure, which r²SCAN+rVV10 in our DFT code relaxed, mostly from a learned potential's proposal. Each element's binding energies are tied to one measured line, so the functionals' agreement on their size shows little, and it's their changes between members that test them. The runs have a frozen core, and on our test molecules r²SCAN's 2p shifts of Al, Si, P and S were on average 6 to 7% larger than all-electron PySCF's, by up to 0.6 eV, and some metals' were off by as large a share or more. A small shift whose initial- and final-state parts nearly cancel can be off by a larger one. A member with unlike atoms of an element gives the sort that its note names. Unless the quantity names an element, that atom can be of another element from one member to the next, as the one that binds comes first. Outside metals each face has its own zero, its vacuum level, so a change of binding energy between faces includes that of their potentials, and spectra wouldn't show it as it stands. Members can differ in their site and coverage, and their own records have the known errors."], "members": [{"member": "bare hexagonal La₂O₃(0001)", "note": "1s of N in pyridine, bonded to 2 C, and to La of the surface; its own record has a doubt; its sort is unchecked against measurements. Its energy was slow to settle, as La₂O₃'s is without a hole too.", "r²SCAN": 404.23, "HSE06": 404.4, "PBEsol": 404.29}, {"member": "hydroxylated hexagonal La₂O₃(0001), with 10.0 OH per nm²", "note": "1s of N in pyridine, bonded to 2 C, and to La of the surface; its own record has a doubt; its sort is unchecked against measurements. Its energy was slow to settle, as La₂O₃'s is without a hole too.", "r²SCAN": 403.72, "HSE06": 403.84, "PBEsol": 403.78}], "agreement": {"margin": 0.1, "all methods": {"on_each_member's_sign": {"agree": 2, "disagree": 0}, "on_each_pair's_order": {"agree": 1, "disagree": 0}}, "HSE06 against r²SCAN": {"on_each_member's_sign": {"agree": 2, "disagree": 0}, "on_each_pair's_order": {"agree": 1, "disagree": 0}, "mean_difference": 0.145, "mean_absolute_difference_as_percent_of_the_mean_size": 0.0, "mean_absolute_difference_in_changes_between_members_as_percent_of_their_mean_size": 9.8}, "PBEsol against r²SCAN": {"on_each_member's_sign": {"agree": 2, "disagree": 0}, "on_each_pair's_order": {"agree": 1, "disagree": 0}, "mean_difference": 0.06, "mean_absolute_difference_as_percent_of_the_mean_size": 0.0, "mean_absolute_difference_in_changes_between_members_as_percent_of_their_mean_size": 0.0}}}, {"quantity": "shift from free pyridine's N bonded to 2 C, in eV", "methods_and_checks": ["Plane-wave PAW DFT in VASP 6.6.1, as the difference of total energies with and without a core hole, corrected on a surface for the hole's periodic images. Each functional takes the same structure, which r²SCAN+rVV10 in our DFT code relaxed, mostly from a learned potential's proposal. Each element's binding energies are tied to one measured line, so the functionals' agreement on their size shows little, and it's their changes between members that test them. The runs have a frozen core, and on our test molecules r²SCAN's 2p shifts of Al, Si, P and S were on average 6 to 7% larger than all-electron PySCF's, by up to 0.6 eV, and some metals' were off by as large a share or more. A small shift whose initial- and final-state parts nearly cancel can be off by a larger one. A member with unlike atoms of an element gives the sort that its note names. Unless the quantity names an element, that atom can be of another element from one member to the next, as the one that binds comes first. Outside metals each face has its own zero, its vacuum level, so a change of binding energy between faces includes that of their potentials, and spectra wouldn't show it as it stands. Members can differ in their site and coverage, and their own records have the known errors."], "members": [{"member": "bare hexagonal La₂O₃(0001)", "note": "1s of N in pyridine, bonded to 2 C, and to La of the surface; counted from free pyridine's N bonded to 2 C; its own record has a doubt; its sort is unchecked against measurements. Its energy was slow to settle, as La₂O₃'s is without a hole too.", "r²SCAN": -0.35, "HSE06": -0.22, "PBEsol": -0.39}, {"member": "hydroxylated hexagonal La₂O₃(0001), with 10.0 OH per nm²", "note": "1s of N in pyridine, bonded to 2 C, and to La of the surface; counted from free pyridine's N bonded to 2 C; its own record has a doubt; its sort is unchecked against measurements. Its energy was slow to settle, as La₂O₃'s is without a hole too.", "r²SCAN": -0.86, "HSE06": -0.78, "PBEsol": -0.9}], "agreement": {"margin": 0.1, "all methods": {"on_each_member's_sign": {"agree": 2, "disagree": 0}, "on_each_pair's_order": {"agree": 1, "disagree": 0}}, "HSE06 against r²SCAN": {"on_each_member's_sign": {"agree": 2, "disagree": 0}, "on_each_pair's_order": {"agree": 1, "disagree": 0}, "mean_difference": 0.105, "mean_absolute_difference_as_percent_of_the_mean_size": 17.4, "mean_absolute_difference_in_changes_between_members_as_percent_of_their_mean_size": 9.8}, "PBEsol against r²SCAN": {"on_each_member's_sign": {"agree": 2, "disagree": 0}, "on_each_pair's_order": {"agree": 1, "disagree": 0}, "mean_difference": -0.04, "mean_absolute_difference_as_percent_of_the_mean_size": 6.6, "mean_absolute_difference_in_changes_between_members_as_percent_of_their_mean_size": 0.0}}}, {"quantity": "C 1s binding energy from the clean face's vacuum level, in eV", "methods_and_checks": ["Plane-wave PAW DFT in VASP 6.6.1, as the difference of total energies with and without a core hole, corrected on a surface for the hole's periodic images. Each functional takes the same structure, which r²SCAN+rVV10 in our DFT code relaxed, mostly from a learned potential's proposal. Each element's binding energies are tied to one measured line, so the functionals' agreement on their size shows little, and it's their changes between members that test them. The runs have a frozen core, and on our test molecules r²SCAN's 2p shifts of Al, Si, P and S were on average 6 to 7% larger than all-electron PySCF's, by up to 0.6 eV, and some metals' were off by as large a share or more. A small shift whose initial- and final-state parts nearly cancel can be off by a larger one. A member with unlike atoms of an element gives the sort that its note names. Unless the quantity names an element, that atom can be of another element from one member to the next, as the one that binds comes first. Outside metals each face has its own zero, its vacuum level, so a change of binding energy between faces includes that of their potentials, and spectra wouldn't show it as it stands. Members can differ in their site and coverage, and their own records have the known errors."], "members": [{"member": "bare hexagonal La₂O₃(0001)", "note": "1s of C in pyridine, bonded to H, N and C; its own record has a doubt; its sort is unchecked against measurements. Its energy was slow to settle, as La₂O₃'s is without a hole too.", "r²SCAN": 291.02, "HSE06": 291.18, "PBEsol": 291.0}, {"member": "hydroxylated hexagonal La₂O₃(0001), with 10.0 OH per nm²", "note": "1s of C in pyridine, bonded to H, N and C; its own record has a doubt; its sort is unchecked against measurements. Its energy was slow to settle, as La₂O₃'s is without a hole too.", "r²SCAN": 290.23, "HSE06": 290.35, "PBEsol": 290.2}], "agreement": {"margin": 0.1, "all methods": {"on_each_member's_sign": {"agree": 2, "disagree": 0}, "on_each_pair's_order": {"agree": 1, "disagree": 0}}, "HSE06 against r²SCAN": {"on_each_member's_sign": {"agree": 2, "disagree": 0}, "on_each_pair's_order": {"agree": 1, "disagree": 0}, "mean_difference": 0.14, "mean_absolute_difference_as_percent_of_the_mean_size": 0.0, "mean_absolute_difference_in_changes_between_members_as_percent_of_their_mean_size": 5.1}, "PBEsol against r²SCAN": {"on_each_member's_sign": {"agree": 2, "disagree": 0}, "on_each_pair's_order": {"agree": 1, "disagree": 0}, "mean_difference": -0.025, "mean_absolute_difference_as_percent_of_the_mean_size": 0.0, "mean_absolute_difference_in_changes_between_members_as_percent_of_their_mean_size": 1.3}}}, {"quantity": "shift from free pyridine's C bonded to H, N and C, in eV", "methods_and_checks": ["Plane-wave PAW DFT in VASP 6.6.1, as the difference of total energies with and without a core hole, corrected on a surface for the hole's periodic images. Each functional takes the same structure, which r²SCAN+rVV10 in our DFT code relaxed, mostly from a learned potential's proposal. Each element's binding energies are tied to one measured line, so the functionals' agreement on their size shows little, and it's their changes between members that test them. The runs have a frozen core, and on our test molecules r²SCAN's 2p shifts of Al, Si, P and S were on average 6 to 7% larger than all-electron PySCF's, by up to 0.6 eV, and some metals' were off by as large a share or more. A small shift whose initial- and final-state parts nearly cancel can be off by a larger one. A member with unlike atoms of an element gives the sort that its note names. Unless the quantity names an element, that atom can be of another element from one member to the next, as the one that binds comes first. Outside metals each face has its own zero, its vacuum level, so a change of binding energy between faces includes that of their potentials, and spectra wouldn't show it as it stands. Members can differ in their site and coverage, and their own records have the known errors."], "members": [{"member": "bare hexagonal La₂O₃(0001)", "note": "1s of C in pyridine, bonded to H, N and C; counted from free pyridine's C bonded to H, N and C; its own record has a doubt; its sort is unchecked against measurements. Its energy was slow to settle, as La₂O₃'s is without a hole too.", "r²SCAN": -0.32, "HSE06": -0.22, "PBEsol": -0.39}, {"member": "hydroxylated hexagonal La₂O₃(0001), with 10.0 OH per nm²", "note": "1s of C in pyridine, bonded to H, N and C; counted from free pyridine's C bonded to H, N and C; its own record has a doubt; its sort is unchecked against measurements. Its energy was slow to settle, as La₂O₃'s is without a hole too.", "r²SCAN": -1.11, "HSE06": -1.05, "PBEsol": -1.19}], "agreement": {"margin": 0.1, "all methods": {"on_each_member's_sign": {"agree": 2, "disagree": 0}, "on_each_pair's_order": {"agree": 1, "disagree": 0}}, "HSE06 against r²SCAN": {"on_each_member's_sign": {"agree": 2, "disagree": 0}, "on_each_pair's_order": {"agree": 1, "disagree": 0}, "mean_difference": 0.08, "mean_absolute_difference_as_percent_of_the_mean_size": 11.2, "mean_absolute_difference_in_changes_between_members_as_percent_of_their_mean_size": 5.1}, "PBEsol against r²SCAN": {"on_each_member's_sign": {"agree": 2, "disagree": 0}, "on_each_pair's_order": {"agree": 1, "disagree": 0}, "mean_difference": -0.075, "mean_absolute_difference_as_percent_of_the_mean_size": 10.5, "mean_absolute_difference_in_changes_between_members_as_percent_of_their_mean_size": 1.3}}}, {"quantity": "shift from free pyridine's C bonded to H and 2 C, in eV", "methods_and_checks": ["Plane-wave PAW DFT in VASP 6.6.1, as the difference of total energies with and without a core hole, corrected on a surface for the hole's periodic images. Each functional takes the same structure, which r²SCAN+rVV10 in our DFT code relaxed, mostly from a learned potential's proposal. Each element's binding energies are tied to one measured line, so the functionals' agreement on their size shows little, and it's their changes between members that test them. The runs have a frozen core, and on our test molecules r²SCAN's 2p shifts of Al, Si, P and S were on average 6 to 7% larger than all-electron PySCF's, by up to 0.6 eV, and some metals' were off by as large a share or more. A small shift whose initial- and final-state parts nearly cancel can be off by a larger one. A member with unlike atoms of an element gives the sort that its note names. Unless the quantity names an element, that atom can be of another element from one member to the next, as the one that binds comes first. Outside metals each face has its own zero, its vacuum level, so a change of binding energy between faces includes that of their potentials, and spectra wouldn't show it as it stands. Members can differ in their site and coverage, and their own records have the known errors."], "members": [{"member": "bare hexagonal La₂O₃(0001)", "note": "1s of C in pyridine, bonded to H and 2 C; counted from free pyridine's C bonded to H and 2 C (the one at 290.70 eV in r²SCAN, 1.39 and 1.39 Å from its heavy neighbours); its own record has a doubt; its sort is unchecked against measurements. Its energy was slow to settle, as La₂O₃'s is without a hole too. Of its like atoms that share a line, only the one with the hole gives the shift. They differ in the gas, so a step to another member can include a change of atom.", "r²SCAN": -0.38, "HSE06": -0.28, "PBEsol": -0.46}, {"member": "hydroxylated hexagonal La₂O₃(0001), with 10.0 OH per nm²", "note": "1s of C in pyridine, bonded to H and 2 C; counted from free pyridine's C bonded to H and 2 C (the one at 290.70 eV in r²SCAN, 1.39 and 1.39 Å from its heavy neighbours); its own record has a doubt; its sort is unchecked against measurements. Its energy was slow to settle, as La₂O₃'s is without a hole too. Of its like atoms that share a line, only the one with the hole gives the shift. They differ in the gas, so a step to another member can include a change of atom.", "r²SCAN": -0.88, "HSE06": -0.82, "PBEsol": -0.95}], "agreement": {"margin": 0.1, "all methods": {"on_each_member's_sign": {"agree": 2, "disagree": 0}, "on_each_pair's_order": {"agree": 1, "disagree": 0}}, "HSE06 against r²SCAN": {"on_each_member's_sign": {"agree": 2, "disagree": 0}, "on_each_pair's_order": {"agree": 1, "disagree": 0}, "mean_difference": 0.08, "mean_absolute_difference_as_percent_of_the_mean_size": 12.7, "mean_absolute_difference_in_changes_between_members_as_percent_of_their_mean_size": 8.0}, "PBEsol against r²SCAN": {"on_each_member's_sign": {"agree": 2, "disagree": 0}, "on_each_pair's_order": {"agree": 1, "disagree": 0}, "mean_difference": -0.075, "mean_absolute_difference_as_percent_of_the_mean_size": 11.9, "mean_absolute_difference_in_changes_between_members_as_percent_of_their_mean_size": 2.0}}}]}